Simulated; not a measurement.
{"formula": "Y2Ga3Al2", "space_group": "Cmcm", "property": "Bader charges", "method": {"name": "r²SCAN, with Bader's analysis of the density", "program": "our DFT code", "known_error": "In our tests on over 100 crystals, our DFT code's and VASP's mean charges of an element differed by 0.01 e in the median, and by about 0.3 e at most, in perchlorates, where our DFT code's match a calculation with all the electrons."}, "notes": ["Sites are numbered by element in the order of the structure's list, and are given only where an element's atoms differ by 0.05 e or more.", "A Bader charge is not an oxidation state: in a salt it's usually smaller, and in an alloy it also counts how the atoms share the space.", "Our own script averages the atoms' charges, and gives any maximum of the density on a bond between two like atoms of a non-metal or metalloid to those atoms.", "Electrons between the atoms, as in an electride, count as an atom's unless the density has a maximum there."], "structure": {"cell": {"a": 4.271, "b": 18.228, "c": 7.204}, "sites": [["Y", "4c", 0, 0.0528, 0.25], ["Y", "4c", 0, 0.8468, 0.25], ["Ga", "4c", 0, 0.2254, 0.25], ["Ga", "8f", 0, 0.441, 0.0748], ["Al", "8f", 0, 0.3128, 0.5587]], "relaxed_in": "r²SCAN", "starting_structure": "a calculated one from the Alexandria database"}, "values": {"mean_charges_e": {"Y": 1.56, "Ga": -1.53, "Al": 0.74}, "charges_of_unlike_sites_e": {"Y1": 1.62, "Y2": 1.5, "Ga1": -1.9, "Ga2": -1.35}, "mean_basin_volumes_Å3": {"Y": 16.9, "Ga": 26.0, "Al": 14.2}}, "ground_state": {"method": "r²SCAN", "program": "our DFT code", "energy_above_hull_meV_per_atom": 74, "magnetic_order": "none"}, "run_times": {"this_property": ["Our DFT code, r²SCAN single point with Bader charges (14 atoms, 360 k-points): 21 s on 16 vCPUs (AMD EPYC)."]}}